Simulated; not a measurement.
{"material": "amorphous Zr₅₁Si₄₉ oxide", "nominal_atomic_percent": {"O": 66.67, "Si": 16.33, "Zr": 17.0}, "how_its_cells_were_made": "The learned potential PET-MAD-S 1.6 cooled 6 melts of about 100 atoms (starting temperature 3800 to 4300 K) at 84 to 94 K/ps, with its pressure corrected to DFT's, to 45% of their starting temperature, and then to 300 K in a few ps. VASP, in r²SCAN+rVV10 without spin, then relaxed each glass's atoms and volume at 0 K. Springs kept the hot anions from pairing. So fast a quench leaves more disorder than a real glass has, and the composition may really crystallise or unmix.", "cell": "Number 5 of 6. One cell's values scatter about the glass's.", "atoms_in_the_cell": {"O": 66, "Si": 16, "Zr": 17}, "structure": {"method": "A learned potential's quench, last relaxed in r²SCAN+rVV10 by our DFT code.", "cubic_cell_side_angstrom": 11.079, "positions_angstrom": {"O": [[1.86, 6.59, 9.11], [3.22, 0.25, 4.28], [11.06, 4.81, 10.28], [7.15, 9.11, 2.71], [6.81, 3.59, 6.12], [9.6, 7.68, 2.91], [5.65, 3.35, 2.03], [1.51, 6.32, 0.73], [3.81, 9.21, 2.46], [4.84, 6.6, 9.16], [4.93, 4.77, 4.5], [11.06, 2.48, 8.13], [9.88, 6.26, 8.54], [2.95, 8.79, 8.24], [6.22, 7.9, 0.5], [0.69, 1.3, 0.96], [1.1, 7.73, 6.77], [9.67, 2.77, 0.11], [10.62, 3.84, 4.29], [5.98, 6.07, 6.88], [7.6, 6.14, 2.78], [7.07, 1.58, 4.39], [6.74, 10.86, 0.35], [7.07, 2.4, 10.86], [2.96, 2.31, 8.02], [2.78, 4.15, 9.67], [10.38, 5.2, 1.72], [0.45, 5.13, 6.65], [5.6, 8.74, 7.67], [5.37, 10.02, 4.43], [9.64, 0.1, 7.32], [4.19, 10.89, 7.3], [4.67, 10.01, 9.83], [6.83, 0.88, 6.88], [3.05, 5.0, 6.79], [0.28, 8.85, 8.85], [9.44, 0.32, 0.02], [8.12, 4.09, 3.78], [7.43, 7.36, 8.77], [1.02, 8.48, 2.65], [8.8, 9.04, 0.2], [8.62, 1.98, 8.76], [2.11, 4.46, 4.06], [8.07, 10.06, 9.22], [4.19, 1.93, 10.49], [9.37, 2.25, 6.09], [3.47, 8.02, 0.24], [1.58, 2.7, 5.89], [1.42, 11.02, 6.74], [9.54, 1.49, 2.44], [9.15, 6.66, 10.88], [6.22, 7.51, 4.6], [4.94, 0.17, 2.05], [0.13, 6.72, 4.51], [1.14, 2.09, 3.37], [7.71, 9.55, 5.35], [3.27, 2.32, 1.97], [3.84, 5.66, 1.46], [8.72, 6.07, 5.42], [9.34, 8.51, 7.24], [1.4, 3.78, 1.25], [8.42, 4.39, 9.67], [5.15, 3.59, 8.65], [4.76, 2.25, 5.87], [10.75, 9.27, 4.85], [3.05, 7.0, 4.03]], "Si": [[10.93, 8.19, 3.68], [9.71, 1.77, 7.57], [5.98, 7.14, 8.14], [10.13, 1.46, 0.94], [4.32, 9.65, 8.3], [3.83, 2.91, 9.29], [1.66, 2.28, 1.84], [6.4, 2.02, 5.78], [1.05, 3.27, 4.46], [8.17, 10.48, 10.81], [1.58, 7.98, 8.38], [8.41, 2.83, 10.13], [4.27, 10.53, 3.37], [6.64, 9.02, 4.25], [9.6, 5.43, 9.92], [0.55, 5.03, 0.73]], "Zr": [[4.96, 4.25, 6.81], [6.77, 5.61, 4.67], [2.67, 7.52, 2.11], [5.06, 9.43, 0.62], [8.91, 2.35, 4.14], [7.65, 10.23, 7.16], [7.9, 7.67, 1.53], [9.57, 5.52, 3.45], [4.05, 4.17, 2.74], [10.15, 6.65, 6.57], [3.36, 6.19, 10.43], [2.07, 6.1, 5.4], [11.06, 9.79, 6.76], [5.53, 1.77, 0.87], [1.43, 3.8, 7.85], [9.16, 8.17, 9.36], [3.03, 0.97, 6.19]]}}, "density": {"method": "The volume that VASP's r²SCAN+rVV10 gave after the learned potential's quench.", "known_error": "It was 4% from the measured density (root mean square) in 45 oxide glasses and dense films.", "g_per_cm3": 3.73}, "thermal_conductivity": {"method": "Calculated by the harmonic theory of Allen and Feldman, in r²SCAN+rVV10 without spin, by our plane-wave PAW DFT code. That relaxed the cell's atoms again at its volume, to 0.003 eV/Å, and found its force constants by perturbation theory, at 500 eV and Γ. They were interpolated to 4×4×4 wavevectors, with the long-ranged forces of the Born charges. A mode's diffusivity sums its couplings to the others by the heat flux, and we gave that sum's delta function a Gaussian's standard deviation of 1.3 meV, which is four spacings of the lower half of the modes. The modes have Bose–Einstein statistics, and the structure is frozen at every temperature. Anharmonicity, the long free paths of sound waves, any electrons' heat and a film's interfaces are left out.", "known_error": "It usually reads low, and it failed its check on films. For about 55 bulk oxide glasses at room temperature, it gave a median 0.8 of the measured value, and 0.65 to 1.1 for eight in ten. About a quarter of those were measured as diffusivities, which we multiplied by our own heat capacities. For 19 oxide and nitride films the median was 0.8 too, but that range was 0.5 to 1.6, and it predicted the changes between one laboratory's films no better than assuming none. In–Zn and In–Ga–Zn oxides read 0.45 to 0.75, and no oxide of Hf or Zr could be checked. Other temperatures are nearly unchecked, and the cold values can be much lower still, as Si₃N₄'s was at 100 K.", "at_300_k_w_per_m_k": 0.743, "along_x_y_and_z_at_300_k_w_per_m_k": [0.754, 0.721, 0.753], "by_temperature_w_per_m_k": {"100 K": 0.384, "150 K": 0.524, "200 K": 0.621, "250 K": 0.691, "300 K": 0.743, "400 K": 0.813, "500 K": 0.856, "600 K": 0.884}}, "dielectric_response": {"method": "Perturbation theory in r²SCAN+rVV10 by our DFT code, on a shifted 2×2×2 mesh, with the ions' part from the harmonic modes at Γ. One soft mode can dominate that part in a cell.", "known_error": "These weren't themselves checked against measurements. In 356 oxide cells both constants were a median 2% above those of a method in VASP, whose static constant erred by about 25% against measured oxides. That one was 1.6 to 1.8 times too high for five of nine films with much La or Zr, and only 0.4 to 0.6 of the four highest measured constants, those of Nb₂O₅, SrTa₂O₆, LaLuO₃ and a bismuth borate.", "electronic_dielectric_constant": 3.25, "static_dielectric_constant": 11.1, "mean_born_charges_e": {"O": -2.09, "Si": 3.53, "Zr": 4.79}}, "run_times": ["r²SCAN+rVV10 relaxation, perturbation theory with a field and Allen–Feldman sums in our DFT code (99 atoms): 497 s on 16 vCPUs (AMD EPYC)."]}